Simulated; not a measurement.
{"formula": "RbTlGeOSeS", "space_group": "C2/m", "property": "spin–orbit splittings at the band edges", "method": {"name": "r²SCAN with spin–orbit coupling", "program": "dft", "known_error": "In our tests on 11 semiconductors with no atom heavier than tellurium, r²SCAN's split-off energies were typically 5% under the measured ones (in Carrier and Wei, arXiv:cond-mat/0403409), while its gaps are usually too narrow, and its spin splittings have had only one test against measurement (Sakano et al., arXiv:1205.3005)."}, "notes": ["The bands, and so the gap, were made self-consistent with spin–orbit coupling, with no atom moved.", "The crystal has an inversion, which with time reversal keeps every level twofold, so no band's spins are split.", "Coordinates of k are in the reciprocal axes of the conventional cell.", "The remaining notes are on the crystal's structure and ground state.", "The gap in r²SCAN+rVV10 is typically 20 to 30% too narrow, by our tests."], "structure": {"cell": {"a": 12.86, "b": 6.579, "c": 9.655, "beta": 128.9}, "sites": [["Rb", "4i", 0.2196, 0, 0.1186], ["Tl", "4i", 0.0963, 0, 0.3812], ["Ge", "4i", 0.3988, 0, 0.827], ["O", "4g", 0, 0.3065, 0], ["Se", "4i", 0.4208, 0, 0.6095], ["S", "4i", 0.1986, 0, 0.7457]], "relaxed_in": "r²SCAN+rVV10", "starting_structure": "a calculated one from the Open Quantum Materials Database"}, "values": {"r²SCAN_gap_without_the_coupling_eV": 2.36, "r²SCAN_gap_with_the_coupling_eV": 2.25, "valence_top_at": "near k = (0.19, 0.52, −0.4)", "conduction_bottom_at": "near k = (0, 0.58, 0)", "valence_spin_splitting_meV": 0, "valence_spin_splitting_coefficient_α_eV_Å": 0, "conduction_spin_splitting_meV": 0, "conduction_spin_splitting_coefficient_α_eV_Å": 0}, "ground_state": {"method": "r²SCAN+rVV10", "program": "dft", "energy_above_hull_meV_per_atom": 30, "magnetic_order": "none"}, "notes_on_the_results": {"notes": ["Without the coupling, neither edge is a threefold level that lies clear of the other bands, so no split-off energy is given.", "The remaining notes are on the crystal's structure and ground state.", "The crystal's relaxation began in space group P-1 with 12 atoms in the primitive cell, and ended within 0.03 Å of the higher symmetry of space group C2/m."]}, "run_times": {"this_property": ["r²SCAN single point (12 atoms, 40 k-points): 20 s on 4 vCPUs (Intel Xeon).", "r²SCAN single point (12 atoms, 140 k-points): 22 s on 16 vCPUs (Intel Xeon).", "r²SCAN single point with band energies, 3 runs (12 atoms, 40 k-points): from 10 s (bands at 45 k-points) to 24 s (bands at 156 k-points) on 16 vCPUs, summing to 47 s.", "r²SCAN single point with band energies (12 atoms, 40 k-points, bands at 15 k-points): 21 s on 4 vCPUs (Intel Xeon).", "r²SCAN+SOC single point with band energies (12 atoms, 40 k-points, with a search for the band edges over many further k-points): 48 s on 16 vCPUs (Intel Xeon).", "Together these used 34 vCPU-minutes."]}}